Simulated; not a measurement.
{"fragment": "CH3C(CH)CH2", "formula": "C4H6", "face": "Mo(110)", "about": "Part of a network of reactions for the thermal atomic layer deposition of Mo on itself. The slab was cut from the crystal at rev-vdW-DF2's lattice (a = 3.149 Å), and is 6.7 Å thick, with its lowest 50% of atoms held. In rev-vdW-DF2's tests of this slab with Cl, CO and an adatom, a finer k-mesh than the energies' moved an energy of adsorption by up to 0.03 eV (1.5%), a wider cell (where the site was the same) by 0.02 eV (0.8%), and more held layers by 0.02 eV (0.9%), where the percentages are of those energies' mean size. ", "method": "Plane-wave PAW DFT. rev-vdW-DF2 made the structures and vibrations, from starts that learned potentials proposed, and r²SCAN+rVV10, optB88-vdW and RPBE are single points on those structures. optB88-vdW is close kin to rev-vdW-DF2, so their agreement shows little, and RPBE has no dispersion, so it binds large fragments too weakly. A star marks what is adsorbed. Each fragment is alone in its cell on a clean face, where a film that grows is crowded and rough. Energies are electronic, with no zero-point energy unless they say so. The slab is Mo64, with its lowest 32 atoms held, in a cell of 1.12 nm² by 25 Å, with a dipole correction. Its k-mesh is 2×2 shifted for structures and 3×3 for energies, which are extrapolated from a Gaussian smearing of 0.2 eV. Each energy had a search for lower electronic states. rev-vdW-DF2's also tested for a magnet, and the other methods have spin only where it found one. Free molecules and solids were relaxed in rev-vdW-DF2 too, in cells and meshes of their own, and each method has one cutoff for them and the slab. Atoms count as bonded within 1.22 times the sum of their covalent radii plus 0.1 Å, and hollows of different stacking aren't told apart. Wavenumbers are with the slab held still, so by the reduced mass the stretch of a bond to one of its atoms is too low, by up to about half where that atom is much the lighter.", "search": "The learned potential PET-MAD relaxed 56 starts, which were made by docking it at random sites. It then tried 32 changes to the lowest. Another learned potential relaxed 96 more starts. DFT relaxed 5 of the proposed structures.", "known_errors": ["Against 9 binding energies of H, O and small molecules on Ru, Rh and Ir, derived from measurements, the mean absolute error was 0.33 eV (29% of the mean size) in rev-vdW-DF2, 0.49 (43%) in r²SCAN+rVV10, 0.33 (29%) in optB88-vdW and 0.29 (25%) in RPBE. In rev-vdW-DF2, all of them were too strong. RPBE's error is mostly that of NH₃ and two alkanes, which it binds too weakly or not at all. In rev-vdW-DF2, 7 differences between them of over 0.2 eV (0.61 on average) were 25% off, and 100% had the right sign. So rev-vdW-DF2 missed our pass mark (0.2 eV and 25%, with differences under 50% off and 85% right in sign). Trends between faces are barely tested. No measured case had a halogen, a precursor or a large ligand, or was on Mo or a compound.", "A random 75 early fragments were searched again, about three times as hard and from another seed. In rev-vdW-DF2 that found a state over 0.1 eV lower (3% of a mean formation energy) in 6 of them, by at most 0.8 eV. The larger ones among them had had about 50 to 65 starts on PET-MAD, where later ones have 112."], "formation_energy_eV": {"reaction": "4 CH4(g) → CH3C(CH)CH2* + 5 H2(g)", "rev-vdW-DF2": 1.84, "r²SCAN+rVV10": 2.09, "optB88-vdW": 1.93, "RPBE": 3.36, "range": "1.52 eV, 66% of their mean size (0.25 eV without RPBE)", "signs": "agree"}, "in_rev-vdW-DF2": {"bonded": "C to 3 Mo; H to 1 Mo (×2); C to 1 Mo; C to 2 Mo", "bonds_to_the_slab_Å": {"C1–Mo(s)": [2.18, 2.27, 2.3], "H2–Mo(s)": [2.08], "C3–Mo(s)": [2.25], "C4–Mo(s)": [2.32, 2.41], "H5–Mo(s)": [2.04]}, "own_bonds_Å": {"C1–H2": 1.15, "C1–C3": 1.44, "C3–C4": 1.46, "C4–H5": 1.15, "C3–C7": 1.5}, "bader_charge_e": -1.06, "bader_charges_e": {"C1": -0.64, "C3": -0.1, "C4": -0.37, "C7": 0.03}, "work_function_eV": {"clean": 4.84, "with_it": 4.35}, "d_band_centre_of_the_bonded_atoms_when_clean_eV": -0.21, "largest_move_of_a_slab_atom_Å": 0.12, "wavenumbers_cm-1": "123 143 189 206 254 340 362 458 485 555 697 753 828 965 991 1004 1089 1121 1259 1289 1351 1378 1425 1426 2429 2481 2917 2954 2980 3012", "poses_and_their_eV_above_it_on_the_structures_mesh": [["C to 3 Mo; H to 1 Mo (×2); C to 1 Mo; C to 2 Mo", 0.0], ["C to 3 Mo (×2); C to 1 Mo; H to 1 Mo", 0.02], ["C to 3 Mo; H to 1 Mo (×2); C to 1 Mo; C to 2 Mo", 0.03], ["C to 3 Mo; C to 2 Mo (×2)", 0.4]], "structure_Å": "C1 0.00 0.00 1.56; H2 -0.80 0.70 2.00; C3 -0.06 -1.25 2.27; C4 0.96 -2.23 1.92; H5 2.02 -1.81 2.03; H6 0.91 -3.19 2.47; C7 -1.04 -1.52 3.37; H8 -0.61 -1.22 4.35; H9 -1.29 -2.59 3.43; H10 -1.98 -0.95 3.23; Mo(s) -0.39 -1.73 0.09; Mo(s) -1.40 0.89 0.01; Mo(s) 1.40 0.79 0.09; Mo(s) 2.40 -1.84 0.03"}, "run_times": ["a search for a fragment's poses with the learned potential PET-MAD (74 atoms): 117 s on 16 vCPUs (AMD EPYC).", "relaxations with a learned potential, and not DFT (74 atoms): 12 s on one shared H100.", "rev-vdW-DF2 relaxation of a slab, 6 runs (64 to 74 atoms): 29 to 91 s each on 16 vCPUs (AMD EPYC).", "rev-vdW-DF2 single point on a slab, with a search for lower electronic states, 4 runs (64 to 74 atoms): 20 to 447 s each on 16 vCPUs (AMD EPYC).", "r²SCAN+rVV10 single point on a slab, with a search for lower electronic states, 2 runs (64 to 74 atoms): 138 to 166 s each on 16 vCPUs (AMD EPYC).", "optB88-vdW single point on a slab, with a search for lower electronic states, 2 runs (64 to 74 atoms): 41 to 45 s each on 16 vCPUs (AMD EPYC).", "RPBE single point on a slab, with a search for lower electronic states, 2 runs (64 to 74 atoms): 35 to 45 s each on 16 vCPUs (AMD EPYC).", "rev-vdW-DF2 force constants of an adsorbate by finite differences in the DFT code, 2 runs (74 atoms): 323 to 405 s each on 16 vCPUs (AMD EPYC)."]}